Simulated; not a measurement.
{"formula": "BiInO2", "space_group": "P6_3/mmc", "property": "surface energy and work function", "of": {"face": "(0 0 0 1)", "termination": "half a plane of Bi, with O at 2.38 Å beneath it as cut"}, "method": {"name": "r²SCAN on a slab", "program": "dft", "known_error": "In our r²SCAN tests, work functions were 0.2 eV too low on average and up to 0.7 (37 faces of 16 crystals), and five elements' mean surface energies within 21% of measurement; compounds' are untested."}, "notes": ["The surface stress is rough: in our test on one face of a metal, it went from 0.8 to 1.9 N/m with the mesh and the thickness.", "The cut leaves half of one plane on each side, and a face that ends in a whole plane can have very different values.", "The cut breaks 20.6 Bi–Bi (3.35 Å) and 10.3 Bi–O (2.38 Å) bonds per nm², for the two new faces together.", "The slab is bare and stoichiometric. A learned potential (PET-OMat) chose its cut and starting positions, from which r²SCAN relaxed it. A reconstruction may have been missed, and no other thickness was tried.", "The values leave out spin–orbit coupling."], "values": {"surface_energy_J_per_m2": 1.08, "work_function_eV": 3.45, "tensile_surface_stress_averaged_over_directions_N_per_m": 2.0, "outer_atoms_move_out_from_slab_middle_A": {"Bi": -0.22}}, "structure": {"cell": {"a": 3.347, "c": 13.818}, "sites": [["Bi", "2c", "1/3", "2/3", 0.25], ["In", "2a", 0, 0, 0], ["O", "4f", "1/3", "2/3", 0.0779]], "relaxed_in": "r²SCAN", "starting_structure": "a calculated one from the Alexandria database", "slab": {"atoms": 16, "thickness_A": 13.8, "surface_cell": {"a": 3.35, "b": 5.8, "gamma": 90.0}}}, "ground_state": {"method": "r²SCAN", "program": "dft", "energy_above_hull_meV_per_atom": 67, "magnetic_order": "none"}, "notes_on_the_results": {"notes": ["Another cut of this face gives 0.97 J/m², as the mean of its two sides.", "The remaining notes are on the crystal's structure and ground state.", "Spin–orbit coupling takes the ground state's density of states at the Fermi level from 0.13 to 0.16 per eV per atom."]}, "run_times": {"this_property": ["The learned potential PET-OMat, first guess at the structure, which DFT may not use (8 atoms): 12 s on 4 vCPUs (AMD EPYC).", "The learned potential PET-OMat, screening and relaxations of candidate slabs, 3 runs (at most 112 atoms): from 30 s (1 face) to 5.5 min (13 faces) on 16 vCPUs, summing to 7.2 min.", "r²SCAN relaxation in a fixed cell, 3 runs (cell with vacuum): from 24 s (16 atoms, 77 k-points, 6 steps) to 2.1 min (64 atoms, 18 k-points, 7 steps) on 16 vCPUs (AMD EPYC), summing to 3.0 min.", "r²SCAN relaxation in a fixed cell (8 atoms, 121 k-points, cell with vacuum, 4 steps): 17 s on 4 vCPUs (AMD EPYC).", "r²SCAN single point, 5 runs: from 21 s (16 atoms, 170 k-points, cell with vacuum) to 2.1 min (64 atoms, 36 k-points, cell with vacuum) on 16 vCPUs (AMD EPYC), summing to 4.1 min.", "r²SCAN single point, 3 runs (8 atoms): from 16 s (1,445 k-points) to 48 s (1,564 k-points) on 4 vCPUs (AMD EPYC), summing to 81 s.", "Together these used 3.9 vCPU-hours.", "These runs were for 4 cuts of its faces together."]}}